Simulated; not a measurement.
{"formula": "Tl2Ni2O5", "space_group": "P4/mmm", "property": "band gap", "method": {"name": "HSE06, without phonons or spin–orbit coupling", "program": "dft", "known_error": "In our tests HSE06 left no gap in two magnets that are measured to have one of about 1 eV or more."}, "notes": ["The calculation keeps the crystal's symmetry, so it could miss a gap that needs orbitals or charges to order, or atoms to pair.", "The remaining notes are on the crystal's structure and ground state.", "r²SCAN+U can choose the wrong magnetic order, or give one to a crystal that really has none."], "caution": "Some of these results are doubtful; see the notes after them.", "values": {"band_gap_eV": 0.0, "sizes_of_the_largest_moments_within_atomic_spheres_μB": {"Ni": 1.35, "O": 0.23}}, "structure": {"cell": {"a": 3.777, "c": 7.635}, "sites": [["Tl", "1a", 0, 0, 0], ["Tl", "1b", 0, 0, 0.5], ["Ni", "2h", 0.5, 0.5, 0.2578], ["O", "1c", 0.5, 0.5, 0], ["O", "4i", 0, 0.5, 0.3095]], "relaxed_in": "r²SCAN+U (U = 2.4 eV on Ni)", "starting_structure": "a calculated one from the Open Quantum Materials Database"}, "ground_state": {"method": "r²SCAN+U", "program": "dft", "energy_above_hull_meV_per_atom": 255, "band_gap_eV": 0.0, "band_gap_with_spin_orbit_eV": 0.0, "magnetic_order": "antiferromagnetic"}, "notes_on_the_results": {"notes": ["HSE06's run for the gap ends with other moments than the ground state's: the net moment per formula unit goes from 0.00 to 0.41 μB.", "The remaining notes are on the crystal's structure and ground state.", "The crystal comes out as a metal with its U, which suits insulators: a U favours moments, and an order of charges or orbitals that would open a gap can be missed."]}, "run_times": {"this_property": ["HSE06 single point with band energies, 2 runs (9 atoms, 128 k-points, bands at 4 k-points, spin-polarised): 28 to 65 s each on 16 vCPUs.", "PBEsol+U single point, 2 runs (9 atoms, 32 k-points, spin-polarised): 6 to 12 s each on 4 vCPUs (Intel Xeon).", "PBEsol+U search for the lowest filling of the orbitals (9 atoms, 32 k-points, spin-polarised, light settings): 8 s on 4 vCPUs (Intel Xeon).", "Together these used 27 vCPU-minutes."]}}